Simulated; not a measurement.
{"molecule": "Ru(O)H", "what": "The cross section and rate for the ionisation of hydridooxoruthenium by electrons, with its polarisability, in the gas", "formula": "HORu", "about": "Each species is calculated as one molecule in vacuum, in its lowest form found. Molecules are chosen to fill series, and some have never been made.", "series": ["The ions of M(O)H, in the gas", "The ions of Ru(O)X, in the gas", "The ions of RuOₙH, in the gas", "The ions of Ru(O)Hₙ, in the gas"], "method": {"structure": "The lowest form found of the neutral, a quartet, from starts that the learned potential OrbMol-v2 proposed. It was relaxed in ωB97X-D3(BJ), in PySCF.", "cross_section": "The binary-encounter-Bethe (BEB) model of Kim and Rudd (Phys. Rev. A 50, 3954), a formula with no fitted constant, on the binding and kinetic energies of Hartree–Fock orbitals from PySCF 2.15.1. Those are in def2-TZVP. The level with the largest share (48%) of the orbital that ωB97X-D3(BJ)'s ion lacks is moved to ωB97M-V's vertical ionisation energy, as is any that lies above that, and the others keep Hartree–Fock's energies, which are often too deep. The rates depend strongly on those levels, so they're rougher than the peak. It's the total over all the ions that a collision gives, but leaves out excitation followed by autoionisation. Orbitals of like energies are listed together. Atoms beyond Ne have that basis uncontracted, and SBKJC core potentials, after Huo and Kim (Chem. Phys. Lett. 319, 576). Ionisation from those cores is left out.", "on_G₀W₀'s_levels": "The same sum, on ωB97X-D3(BJ)'s orbitals in that basis, with their binding energies from PySCF's G₀W₀ (density-fitted, by analytic continuation), and with no level moved. Each estimates a band of the photoelectron spectrum, without spin–orbit coupling, though beyond about 20 eV a real band often breaks up into satellites. Levels that DFT puts deeper than 40 eV only keep DFT's energies, and are marked so. A level's make-up is Löwdin's, in the free atoms' orbitals. Each spin has levels of its own, which only roughly stand for the ion's multiplets.", "dipole_and_polarisability": "ωB97M-V without its VV10 term, in PySCF, with all electrons in x2c-TZVPPall and diffuse functions. The polarisability is the electronic part alone, from the dipole in small static fields."}, "checks_against_measurements": ["On 1 measured peak cross section of a transition metal's compound, BEB on Hartree–Fock's levels is off by 0.30 Å² (2.0%), but that is too few to judge. BEB on G₀W₀'s levels is off by 9.7%.", "The rates, and the cross sections away from the peak, aren't checked.", "On 23 measured first photoelectron bands of transition metals' compounds (mostly closed shells), G₀W₀ is off by a mean of 0.25 eV (2.6%) and at most 0.7 eV, which passes the limit of 5% that was set beforehand. Their deeper levels aren't checked.", "On 16 measured polarisabilities (of hydrides, halides, three metallocenes and OsO4), ωB97M-V is off by a mean of 0.31 Å³ (3.6%), which passes the limit of 6% that was set beforehand, as do its trends. It had no case like this one, so this counts as unchecked."], "vertical_ionisation_energy_eV": {"ωB97M-V": 9.06, "PBE0-D3(BJ)": 9.2, "r²SCAN-D4": 9.24, "B2GP-PLYP-D3(BJ)": 9.14, "CCSD(T)": 8.99}, "Hartree–Fock_orbitals_[binding_eV,kinetic_eV,electrons]": [[9.3, 25.9, 1], [11.5, 67.7, 2, "moved to the ionisation energy"], [11.6, 72.8, 1], [12.3, 26.2, 1], [13.4, 55.2, 2], [13.7, 70.2, 1], [14.8, 69.5, 1], [15.2, 59.1, 1], [16.2, 69.0, 1], [17.2, 63.4, 2], [33.0, 82.0, 1], [33.7, 83.9, 1], [58.5, 60.1, 3], [64.6, 60.1, 2], [66.0, 59.4, 1], [86.5, 37.4, 1], [91.9, 37.1, 1], [559.6, 794.6, 2]], "BEB_cross_section_Å²": {"10 eV": 0.158, "12 eV": 0.558, "15 eV": 1.38, "20 eV": 2.92, "30 eV": 4.97, "50 eV": 6.6, "70 eV": 7.01, "100 eV": 6.96, "200 eV": 5.79, "500 eV": 3.56, "1000 eV": 2.2}, "its_peak": {"eV": 80, "Å²": 7.05}, "BEB_rate_coefficient_for_Maxwellian_electrons_m³_per_s": {"kT = 2 eV": {"value": 2.8e-16, "with_the_methods'_highest_and_lowest_ionisation_energies": [2.6e-16, 2.8e-16]}, "kT = 3 eV": {"value": 1.9e-15, "with_the_methods'_highest_and_lowest_ionisation_energies": [1.9e-15, 2e-15]}, "kT = 5 eV": {"value": 1.1e-14, "with_the_methods'_highest_and_lowest_ionisation_energies": [1.1e-14, 1.1e-14]}, "kT = 10 eV": {"value": 5.2e-14, "with_the_methods'_highest_and_lowest_ionisation_energies": [5.1e-14, 5.2e-14]}}, "on_G₀W₀'s_levels": {"G₀W₀_levels_[binding_eV,kinetic_eV,electrons,make-up]": [[8.8, 51.3, 1, "39% Ru 4d, 26% O 2p"], [9.2, 66.4, 1, "100% Ru 4d"], [9.2, 73.5, 1, "53% Ru 4d, 44% O 2p"], [9.9, 58.4, 1, "49% Ru 4d, 28% O 2p"], [10.4, 67.4, 1, "100% Ru 4d"], [11.3, 36.8, 1, "44% H 1s, 30% O 2p"], [11.9, 56.7, 1, "64% O 2p, 36% Ru 4d"], [12.3, 55.0, 1, "50% O 2p, 39% Ru 4d"], [12.4, 48.5, 1, "59% Ru 4d, 30% H 1s"], [13.2, 63.5, 1, "48% O 2p, 37% Ru 4d"], [14.0, 63.2, 3, "53% O 2p, 43% Ru 4d"], [27.1, 83.6, 1, "85% O 2s"], [28.6, 85.6, 1, "86% O 2s"], [52.7, 60.6, 2, "100% Ru 4p", "DFT's"], [54.4, 60.1, 3, "98% Ru 4p", "DFT's"], [55.9, 59.7, 1, "97% Ru 4p", "DFT's"], [76.6, 37.4, 1, "98% Ru 4s", "DFT's"], [78.4, 37.4, 1, "98% Ru 4s", "DFT's"], [523.4, 793.9, 2, "100% O 1s", "DFT's"]], "BEB_cross_section_Å²": {"10 eV": 0.152, "12 eV": 0.661, "15 eV": 1.83, "20 eV": 3.68, "30 eV": 5.95, "50 eV": 7.74, "70 eV": 8.21, "100 eV": 8.12, "200 eV": 6.71, "500 eV": 4.09, "1000 eV": 2.52}, "its_peak": {"eV": 80, "Å²": 8.24}, "BEB_rate_coefficient_for_Maxwellian_electrons_m³_per_s": {"kT = 2 eV": 3.4e-16, "kT = 3 eV": 2.4e-15, "kT = 5 eV": 1.4e-14, "kT = 10 eV": 6.3e-14}, "agreement": "Its first level, at 8.84 eV, is 3% below ωB97M-V's vertical ionisation energy without its spin–orbit shift. Its peak is 17% above that on Hartree–Fock's levels, and its rate at kT = 3 eV is 25% above theirs."}, "in_ωB97M-V": {"dipole_moment_D": 3.61, "mean_polarisability_Å³": 6.47}, "atoms_in_ωB97X-D3(BJ)_Å": "Ru 0.000 0.000 0.000; O 1.602 -0.085 -0.459; H -0.807 0.179 -1.364", "run_times": ["ωB97X-D3(BJ) relaxations of a neutral species, with its vibrations, and its single points in four functionals and with spin–orbit coupling, and its ions at that structure, its Hartree–Fock orbitals and its dipole in small fields, in PySCF (3 atoms): 413 s on 4 vCPUs (AMD EPYC).", "ωB97X-D3(BJ) single points of a neutral and its cation, with the neutral's Hartree–Fock orbitals and G0W0 levels, in PySCF (3 atoms): 22 s on 4 vCPUs (Intel Xeon)."]}